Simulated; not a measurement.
{"formula": "Be2(BO3)(OH)", "space_group": "Pbca", "property": "formation and cohesive energy", "units": {"formation energy": "eV per atom", "cohesive energy": "eV per atom"}, "notes": ["These energies are for 0 K, without zero-point motion, and without spin–orbit coupling unless their method names it.", "The starting structure is a calculated one from the Materials Project, with 64 atoms in the primitive cell.", "A method without structure_from relaxed the crystal itself. Its time sums all of its runs on this crystal, with any search of magnetic orders. A method with structure_from starts from that ground state, whose runs its time leaves out, and so does one with relaxed_again_from, which then relaxes the crystal by its own method. Runs on elements and free atoms, which many crystals share, are mostly left out too. Machines differ, so like runs' times can differ severalfold. K-points are counted before symmetry."], "calculated": {"the local density approximation": [{"method": "LDA", "program": "dft", "notes": ["Its PAW files were made for PBE, and in tests two programs' LDA formation energies typically differed by 0.01 eV per atom, and by 0.02 in oxides."], "values": {"formation energy": -2.663}, "vCPU_hours": 0.41, "longest_run": "LDA single point with band energies (64 atoms, 20 k-points, bands at 54 k-points): 49 s on 16 vCPUs (Intel Xeon)"}], "GGAs": [{"method": "BLYP", "program": "dft", "values": {"formation energy": -2.514}, "vCPU_hours": 0.42, "longest_run": "BLYP single point (64 atoms, 72 k-points): 44 s on 16 vCPUs (Intel Xeon)"}, {"method": "PBE", "program": "dft", "values": {"formation energy": -2.358}, "vCPU_hours": 0.25, "longest_run": "PBE single point (64 atoms, 72 k-points): 15 s on 16 vCPUs (AMD EPYC)"}, {"method": "PBEsol", "program": "dft", "values": {"formation energy": -2.42}, "vCPU_hours": 0.36, "longest_run": "PBEsol single point (64 atoms, 84 k-points): 44 s on 16 vCPUs (Intel Xeon)"}, {"method": "revPBE", "program": "dft", "values": {"formation energy": -2.231}, "vCPU_hours": 0.39, "longest_run": "revPBE single point with band energies (64 atoms, 20 k-points, bands at 4 k-points): 42 s on 4 vCPUs (AMD EPYC)"}, {"method": "RPBE", "program": "dft", "values": {"formation energy": -2.223}, "vCPU_hours": 0.23, "longest_run": "RPBE relaxation (64 atoms, 20 k-points, 7 steps): 18 s on 16 vCPUs (AMD EPYC)"}], "GGAs with dispersion forces": [{"method": "PBE+D3", "program": "dft", "values": {"formation energy": -2.363}, "vCPU_hours": 0.25, "longest_run": "PBE+D3 single point with band energies (64 atoms, 20 k-points, bands at 4 k-points): 42 s on 4 vCPUs (AMD EPYC)"}, {"method": "revPBE+D3", "program": "dft", "values": {"formation energy": -2.233}, "vCPU_hours": 0.25, "longest_run": "revPBE+D3 single point (64 atoms, 72 k-points): 15 s on 16 vCPUs (AMD EPYC)"}], "meta-GGAs": [{"method": "r²SCAN", "program": "dft", "values": {"formation energy": -2.535, "cohesive energy": 5.97}, "vCPU_hours": 0.45, "longest_run": "r²SCAN single point (64 atoms, 20 k-points, spin-polarised): 46 s on 16 vCPUs (Intel Xeon)"}, {"method": "r²SCAN+D3", "program": "dft", "values": {"formation energy": -2.541}, "vCPU_hours": 0.23, "longest_run": "r²SCAN+D3 relaxation (64 atoms, 20 k-points, 7 steps): 11 s on 16 vCPUs (AMD EPYC)"}, {"method": "r²SCAN+D4", "program": "dft", "values": {"formation energy": -2.567}, "vCPU_hours": 0.25, "longest_run": "r²SCAN+D4 single point with band energies (64 atoms, 20 k-points, bands at 54 k-points): 15 s on 16 vCPUs (AMD EPYC)"}, {"method": "r²SCAN+rVV10", "program": "dft", "values": {"formation energy": -2.567, "cohesive energy": 6.04}, "vCPU_hours": 0.46, "longest_run": "r²SCAN+rVV10 single point (64 atoms, 20 k-points, spin-polarised): 46 s on 16 vCPUs (Intel Xeon)"}], "hybrid functionals": [{"method": "B3LYP", "program": "dft", "values": {"formation energy": -2.622}, "vCPU_hours": 0.88, "longest_run": "B3LYP relaxation (64 atoms, 6 k-points, 6 steps): 53 s on 16 vCPUs (AMD EPYC)"}, {"method": "HSE06", "program": "dft", "values": {"formation energy": -2.462}, "vCPU_hours": 0.79, "longest_run": "r²SCAN single point (64 atoms, 20 k-points, spin-polarised): 46 s on 16 vCPUs (Intel Xeon)"}, {"method": "HSE06+D3", "program": "dft", "values": {"formation energy": -2.459}, "vCPU_hours": 0.83, "longest_run": "r²SCAN+rVV10 single point (64 atoms, 20 k-points, spin-polarised): 46 s on 16 vCPUs (Intel Xeon)"}, {"method": "HSEsol", "program": "dft", "values": {"formation energy": -2.526}, "vCPU_hours": 1.7, "longest_run": "HSEsol relaxation (64 atoms, 6 k-points, 5 steps): 2.8 min on 16 vCPUs (AMD EPYC)"}, {"method": "PBE0", "program": "dft", "values": {"formation energy": -2.462}, "vCPU_hours": 0.85, "longest_run": "r²SCAN single point (64 atoms, 20 k-points, spin-polarised): 46 s on 16 vCPUs (Intel Xeon)"}, {"method": "r²SCAN0", "program": "dft", "values": {"formation energy": -2.585}, "vCPU_hours": 0.85, "longest_run": "r²SCAN0 relaxation (64 atoms, 6 k-points, 6 steps): 49 s on 16 vCPUs (AMD EPYC)"}, {"method": "r²SCANh", "program": "dft", "values": {"formation energy": -2.556}, "vCPU_hours": 0.96, "longest_run": "r²SCANh relaxation (64 atoms, 6 k-points, 5 steps): 74 s on 16 vCPUs (AMD EPYC)"}]}}